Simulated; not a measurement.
{"formula": "SrCr(AsO4)2", "space_group": "C2/m", "property": "Bader charges", "method": {"name": "r²SCAN+U (U = 1 eV on Cr), with Bader's analysis of the density", "program": "our DFT code", "known_error": "In our tests on over 100 crystals, our DFT code's and VASP's mean charges of an element differed by 0.01 e in the median, and by about 0.3 e at most, in perchlorates, where our DFT code's match a calculation with all the electrons."}, "notes": ["Sites are numbered by element in the order of the structure's list, and are given only where an element's atoms differ by 0.05 e or more.", "A Bader charge is not an oxidation state: in a salt it's usually smaller, and in an alloy it also counts how the atoms share the space.", "Our own script averages the atoms' charges, and gives any maximum of the density on a bond between two like atoms of a non-metal or metalloid to those atoms.", "The remaining notes are on the crystal's structure and ground state.", "r²SCAN+U can choose the wrong magnetic order, or give one to a crystal that really has none."], "structure": {"cell": {"a": 7.956, "b": 5.403, "c": 7.424, "beta": 94.3}, "sites": [["Sr", "2a", 0, 0, 0], ["Cr", "2c", 0, 0, 0.5], ["As", "4i", 0.3734, 0, 0.7107], ["O", "4i", 0.2313, 0, 0.5265], ["O", "4i", 0.3058, 0, 0.9159], ["O", "8j", 0.0057, 0.2426, 0.307]], "relaxed_in": "r²SCAN+U (U = 1 eV on Cr)", "starting_structure": "a calculated one from the Alexandria database"}, "values": {"mean_charges_e": {"Sr": 1.72, "Cr": 2.16, "As": 2.83, "O": -1.19}, "charges_of_unlike_sites_e": {"O1": -1.09, "O2": -1.24, "O3": -1.22}, "mean_basin_volumes_Å3": {"Sr": 17.7, "Cr": 6.7, "As": 7.8, "O": 14.8}}, "ground_state": {"method": "r²SCAN+U", "program": "our DFT code", "energy_above_hull_meV_per_atom": 50, "magnetic_order": "antiferromagnetic"}, "notes_on_the_results": {"notes": ["The remaining notes are on the crystal's structure and ground state.", "In our tests on oxides of tetravalent or pentavalent Cr, so narrow a gap in r²SCAN with a U was typically a quarter of HSE06's. So it may be several times too narrow, though the only one that we could set against measurement was too wide."]}, "run_times": {"this_property": ["Our DFT code, r²SCAN+U single point with Bader charges (24 atoms, 128 k-points, spin-polarised): 47 s on 16 vCPUs (AMD EPYC)."]}}